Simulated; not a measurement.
{"formula": "SrAg2PuCl8", "space_group": "P-1", "property": "relaxed structure and formation energy", "method": {"name": "r²SCAN+U (U = 1 eV on Pu)", "program": "dft", "known_error": "On 18 oxides and halides of Np and Pu in our tests, each left out of the fit of its elements' energies, it missed measured formation enthalpies by 0.04 eV per atom on average, but, partly against estimated enthalpies, it put some halides 0.05 to 0.27 too low."}, "notes": ["DFT took every step of the relaxation. No distortion of lower symmetry was looked for, except any that an order of spins or orbitals brings, so the crystal may be unstable against one.", "The values with spin–orbit coupling rest on a further run, with no atom moved and the spins started along c. All the others leave it out.", "The hull is built from a list of measured and predicted phases of these elements, in the same method. Most of those were relaxed by a learned potential and then loosely by DFT, which in a few left the potential's cell as it was.", "The energies of the metals with a U, and of O₂, F₂ and Cl₂, each have a shift that is fitted to measured formation enthalpies.", "The density takes Pu's mass number as 244.", "A label such as Cl1 counts that element's sites, in the structure's order.", "The formation energy is relative to fcc Ag, fcc Sr (ferromagnetic in r²SCAN, unlike the real metal; the moments lower that metal by about 8 meV per Sr atom), Pu's fitted energy and Cl₂'s fitted energy.", "Our list of phases has no other structure of this formula, so none was compared.", "The moments on plutonium are the spins alone, without the orbital moment, which opposes the spin and is usually as large or larger. The real moments on plutonium, and their order, may be quite different, or they may vanish. With five 5f electrons plutonium's real moment is about 1 μB at most, and with six it is zero, so a larger spin here doesn't mean a larger real moment.", "Plutonium has no stable isotope, so this crystal is radioactive.", "Its gap is called direct or indirect in the zone of the magnetic cell, which is twice as large as the crystal's primitive cell and folds its bands.", "The formation energy isn't corrected for spin–orbit coupling.", "In our tests on NpO₂ and PuO₂, the gap in r²SCAN+U was 0.9 to 1.4 eV too narrow (against the measured gaps in McCleskey et al., J. Appl. Phys. 113, 013515, 2013).", "r²SCAN+U can choose the wrong magnetic order, or give one to a crystal that really has none."], "caution": "Some of these results are doubtful; see the notes after them.", "structure": {"cell": {"a": 6.263, "b": 6.431, "c": 8.539, "alpha": 91.74, "beta": 92.88, "gamma": 91.2}, "sites": [["Ag", "2i", 0.4664, 0.4762, 0.7651], ["Sr", "1a", 0, 0, 0], ["Pu", "1b", 0, 0, 0.5], ["Cl", "2i", 0.2177, 0.8263, 0.2771], ["Cl", "2i", 0.2344, 0.8442, 0.7317], ["Cl", "2i", 0.2644, 0.3219, 0.5128], ["Cl", "2i", 0.276, 0.3495, 0.02]], "relaxed_in": "r²SCAN+U (U = 1 eV on Pu)", "before_relaxation": {"source": "a calculated one from the Alexandria database", "space_group": "P-1", "cell": {"a": 6.488, "b": 6.637, "c": 8.577, "alpha": 93.71, "beta": 95.82, "gamma": 92.51}, "sites": [["Ag", "2i", 0.4457, 0.4703, 0.7746], ["Sr", "1a", 0, 0, 0], ["Pu", "1b", 0, 0, 0.5], ["Cl", "2i", 0.2109, 0.8359, 0.2835], ["Cl", "2i", 0.2224, 0.8457, 0.734], ["Cl", "2i", 0.2564, 0.3164, 0.5208], ["Cl", "2i", 0.2757, 0.349, 0.0287]]}}, "values": {"formation_energy_eV_per_atom": -1.733, "energy_above_hull_meV_per_atom": 43, "band_gap_eV": 0.47, "gap_is_direct": true, "least_direct_gap_eV": 0.47, "density_g_per_cm3": 4.02, "volume_Å3_per_atom": 28.6, "magnetic_order": "antiferromagnetic", "kind_of_order_is_decided_in_this_method": false, "net_moment_μB_per_formula_unit": 0.0, "band_gap_with_spin_orbit_eV": 0.57, "dimensions_of_bonding": 3, "is_polar": false, "nearest_neighbours_Å": {"Ag–Cl": 2.59, "Pu–Cl": 2.62, "Sr–Cl": 2.8}, "neighbours": {"Ag": "6 Cl (5 at 2.59 to 2.83 and 1 at 3.26 Å) [AgCl₆ octahedron, uneven bonds, angles 78 to 110°]", "Sr": "6 Cl (2 at 2.80, 2 at 2.93 and 2 at 2.94 Å) [SrCl₆ octahedron, angles 75 to 105°]", "Pu": "6 Cl (2 at 2.62, 2 at 2.63 and 2 at 2.64 Å) [PuCl₆ octahedron, angles 85 to 95°]", "Cl1 and Cl2": "1 Pu at 2.63 to 2.64 Å, 1 Ag at 2.82 to 2.83 Å and 1 Sr at 2.93 to 2.94 Å", "Cl3": "2 Ag at 2.60 and 3.26 Å and 1 Pu at 2.62 Å", "Cl4": "2 Ag at 2.59 and 2.67 Å and 1 Sr at 2.80 Å"}, "lowest_mixture_of_other_formulas": [{"formula": "Ag3Cl4", "space_group": "P-1", "share_of_atoms": 0.389, "formation_energy_eV_per_atom": -0.613, "structure_is_by_analogy": true}, {"formula": "SrCl2", "space_group": "Fm-3m", "share_of_atoms": 0.25, "formation_energy_eV_per_atom": -2.837, "structure_is_from": "the Materials Project"}, {"formula": "PuCl3", "space_group": "P6_3/m", "share_of_atoms": 0.222, "formation_energy_eV_per_atom": -2.461, "structure_is_from": "the Materials Project"}, {"formula": "PuCl4", "space_group": "I4_1/a", "share_of_atoms": 0.139, "formation_energy_eV_per_atom": -2.027, "structure_is_by_analogy": true}], "energy_above_that_mixture_meV_per_atom": 43}, "notes_on_the_results": {"notes": ["The lowest orders that were compared lie within 1 meV per magnetic atom of each other, so in this method the crystal would order only below about 10 K, if at all, unless other pairs of spins couple more strongly.", "Through its 6 Cl, Ag shares edges with 2 Ag, and corners with 4 Sr and 4 Pu. Through its 6 Cl, Sr shares edges with 2 Pu, and corners with 8 Ag. Through its 6 Cl, Pu shares edges with 2 Sr, and corners with 8 Ag.", "Started from a learned potential's guess instead, DFT relaxes the crystal into another form, which isn't clearly lower.", "The magnetic order is undecided, since the lowest states are too close to rank with confidence.", "The gap depends on the order: in r²SCAN+U and on the same k-points, another state, with a net moment of 4.0 μB per formula unit, has a gap that is 0.06 eV narrower.", "Occupations of the f shells' natural orbitals, out of 1 for each spin, with U = 1 eV on Pu: Pu, majority 0.99 × 4, 0.23, 0.22, 0.13 and minority 0.11, 0.10, 0.08, 0.03 × 3, 0.00. These 5f orbitals are found without spin–orbit coupling, which would mix them, so the real states are combinations of them.", "The electrons with a U may settle in several states, and this is the lowest that a search found in this cell.", "Spin–orbit coupling changes the gap by at most a third, and on average narrows the direct gaps by under a third of the least one, so the bands are taken not to be inverted by it."]}, "run_times": {"relaxation_and_ground_state": ["The learned potential PET-OMat, first guess at the structure, which DFT may not use (12 atoms): 15 s on 4 vCPUs (AMD EPYC).", "r²SCAN+U single point, 36 runs (spin-polarised): from 14 s (12 atoms, 40 k-points, light settings) to 2.6 min (12 atoms, 120 k-points) on 16 vCPUs (Intel Xeon), summing to 35 min.", "r²SCAN+U single point, 5 runs (12 atoms, spin-polarised): from 66 s (18 k-points, light settings) to 9.6 min (30 k-points) on 4 vCPUs (Intel Xeon), summing to 16 min.", "r²SCAN+U search for the lowest filling of the orbitals, 4 runs (spin-polarised, light settings): from 73 s (12 atoms, 12 k-points) to 5.6 min (12 atoms, 8 k-points) on 4 vCPUs (Intel Xeon), summing to 12 min.", "r²SCAN+U relaxation, 4 runs (12 atoms, spin-polarised): from 58 s (60 k-points, 2 steps) to 8.3 min (60 k-points, 14 steps) on 16 vCPUs (Intel Xeon), summing to 16 min.", "r²SCAN+U single point with band energies, 3 runs (24 atoms, spin-polarised): from 71 s (24 k-points, bands at 12 k-points) to 3.6 min (60 k-points, bands at 140 k-points) on 16 vCPUs (Intel Xeon), summing to 8.2 min.", "r²SCAN+U+SOC single point with band energies (24 atoms, 24 k-points, bands at 12 k-points): 12 min on 16 vCPUs (Intel Xeon).", "r²SCAN+U+SOC single point with band energies (24 atoms, 24 k-points, with a search for the band edges over many further k-points): 71 min on 32 vCPUs (Intel Xeon).", "Together these used 58 vCPU-hours."]}}